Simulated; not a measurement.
{"formula": "Ba3WO6", "space_group": "P-1", "property": "phonon spectrum", "method": {"name": "harmonic phonons by finite displacements in r²SCAN", "program": "The DFT code for the forces and phonopy 4.13 for the interpolation, with our own scripts for the force constants and sums", "known_error": "In our tests of r²SCAN on insulators without moments, the highest optical frequency at Γ, without any longitudinal shift, was typically 1.3% from the measured one (91 crystals) and the entropy at 298 K 1.2% (62), with nine in ten within about 6 and 4%, but one soft polar mode was 30% too low."}, "notes": ["The force constants are from frozen waves at 8 distinct wavevectors, on a superlattice that is at least 12 Å across.", "The LO–TO splitting is from Born charges and ε∞ found by perturbation theory with r²SCAN.", "The optical frequencies at Γ are without the shift of the longitudinal modes.", "The sums over the modes are given whether or not the crystal survives to each temperature, and leave out anharmonicity and thermal expansion.", "An instability between the calculated wavevectors could be missed, as could a weak one to a uniform strain.", "The Debye temperature is that of a Debye spectrum with the same mean frequency, and can lie far from the usual one, which rests on the sound waves.", "Wavevectors q are in the reciprocal axes of the conventional cell.", "The values leave out spin–orbit coupling.", "The remaining notes are on the crystal's structure and ground state.", "In a wide-gap oxide of Ti, V, Nb, Ta, Mo or W, the gap in r²SCAN is typically 0 to 15% below the measured edge of absorption, by our tests."], "caution": "Some of these results are doubtful; see the notes after them.", "structure": {"cell": {"a": 6.063, "b": 6.541, "c": 8.785, "alpha": 86.46, "beta": 90.06, "gamma": 89.73}, "sites": [["Ba", "2i", 0.2462, 0.2945, 0.2423], ["Ba", "2i", 0.2461, 0.7775, 0.4989], ["Ba", "2i", 0.2488, 0.8219, 0.0348], ["W", "2i", 0.2542, 0.2224, 0.7358], ["O", "2i", 0.0043, 0.0321, 0.729], ["O", "2i", 0.0692, 0.4481, 0.686], ["O", "2i", 0.1975, 0.2331, 0.9531], ["O", "2i", 0.3076, 0.1777, 0.5255], ["O", "2i", 0.4428, 0.9771, 0.7911], ["O", "2i", 0.4831, 0.6198, 0.257]], "relaxed_in": "r²SCAN", "starting_structure": "a calculated one from the Alexandria database"}, "values": {"has_imaginary_modes": false, "highest_frequency_cm-1": 797, "optical_frequencies_at_gamma_cm-1": [53, 63, 66, 71, 79, 80, 82, 89, 92, 95, 99, 101, 104, 112, 113, 115, 117, 121, 125, 131, 137, 143, 144, 149, 168, 181, 189, 209, 210, 232, 238, 255, 263, 272, 295, 307, 308, 329, 386, 393, 403, 406, 411, 431, 439, 474, 483, 498, 509, 526, 539, 574, 590, 603, 650, 792, 796], "highest_longitudinal_frequency_at_gamma_cm-1": 797, "frequencies_at_zone_boundary_cm-1": {"q = (0, 1/2, 0)": [18, 42, 52, 53, 59, 69, 70, 73, 82, 84, 86, 94, 96, 98, 106, 107, 114, 116, 123, 123, 128, 131, 132, 140, 143, 150, 156, 162, 172, 183, 210, 211, 239, 244, 264, 264, 277, 303, 319, 343, 365, 371, 395, 401, 412, 427, 433, 436, 479, 498, 505, 522, 539, 576, 586, 599, 636, 686, 793, 795], "q = (0, 0, 1/2)": [27, 35, 41, 45, 67, 68, 78, 81, 81, 89, 90, 93, 97, 99, 100, 104, 109, 110, 114, 118, 130, 131, 134, 142, 143, 150, 157, 159, 177, 197, 204, 212, 232, 237, 254, 259, 290, 292, 310, 314, 384, 390, 398, 402, 414, 419, 426, 437, 473, 487, 505, 506, 553, 571, 591, 597, 655, 672, 793, 794], "q = (1/2, 1/2, 1/2)": [38, 43, 56, 62, 63, 68, 68, 73, 73, 76, 79, 86, 90, 92, 96, 99, 110, 121, 124, 128, 131, 134, 141, 143, 153, 156, 157, 167, 184, 187, 210, 219, 233, 237, 252, 256, 310, 321, 331, 341, 355, 362, 390, 396, 424, 429, 441, 443, 476, 488, 498, 511, 551, 557, 570, 605, 663, 666, 790, 791], "q = (0, 1/2, 1/2)": [38, 46, 48, 53, 57, 62, 66, 70, 79, 80, 83, 88, 104, 106, 111, 114, 117, 119, 124, 125, 129, 131, 135, 138, 143, 146, 163, 164, 177, 178, 202, 218, 232, 241, 258, 263, 292, 293, 313, 316, 374, 396, 397, 403, 405, 408, 433, 443, 480, 495, 504, 526, 548, 570, 586, 596, 669, 676, 792, 794], "q = (1/2, 1/2, 0)": [41, 47, 50, 57, 59, 65, 67, 71, 72, 82, 85, 85, 89, 90, 97, 97, 107, 110, 121, 127, 130, 134, 139, 142, 148, 149, 154, 172, 185, 189, 213, 215, 230, 242, 250, 259, 312, 316, 324, 328, 377, 387, 392, 400, 404, 423, 441, 451, 475, 494, 499, 515, 521, 527, 581, 613, 658, 663, 791, 792], "q = (1/2, 0, 1/2)": [44, 45, 48, 49, 54, 59, 72, 72, 74, 75, 85, 85, 99, 104, 109, 111, 116, 117, 128, 130, 133, 141, 143, 144, 147, 147, 154, 165, 181, 181, 209, 213, 234, 241, 254, 255, 295, 314, 316, 316, 378, 384, 392, 396, 419, 426, 439, 441, 479, 499, 506, 518, 553, 570, 573, 586, 685, 690, 789, 790], "q = (1/2, 0, 0)": [44, 49, 53, 57, 59, 66, 68, 69, 73, 76, 80, 86, 92, 94, 96, 104, 112, 119, 124, 127, 134, 138, 142, 144, 148, 154, 162, 166, 180, 184, 211, 215, 236, 241, 256, 257, 313, 314, 328, 331, 358, 381, 399, 402, 410, 431, 434, 439, 479, 499, 512, 526, 528, 547, 578, 597, 677, 687, 789, 791]}, "dispersion_cm-1": {"(ζ, 0, 0)": {"ζ = 0": [0, 0, 0, 53, 63, 66, 71, 79, 81, 82, 89, 92, 95, 99, 102, 104, 112, 113, 115, 119, 125, 131, 137, 143, 143, 149, 162, 176, 182, 189, 209, 210, 232, 238, 255, 263, 291, 307, 308, 329, 386, 388, 393, 403, 406, 411, 431, 441, 474, 495, 498, 516, 539, 553, 574, 603, 650, 689, 791, 796], "ζ = 1/4*": [29, 36, 53, 56, 62, 64, 68, 71, 77, 81, 85, 88, 92, 94, 101, 104, 111, 114, 118, 124, 129, 134, 141, 144, 145, 151, 164, 173, 181, 187, 210, 213, 235, 240, 258, 258, 300, 310, 326, 329, 359, 393, 396, 401, 408, 423, 435, 438, 476, 497, 504, 520, 535, 550, 576, 600, 661, 689, 790, 794], "ζ = 1/2": [44, 49, 53, 57, 59, 66, 68, 69, 73, 76, 80, 86, 92, 94, 96, 104, 112, 119, 124, 127, 134, 138, 142, 144, 148, 154, 162, 166, 180, 184, 211, 215, 236, 241, 256, 257, 313, 314, 328, 331, 358, 381, 399, 402, 410, 431, 434, 439, 479, 499, 512, 526, 528, 547, 578, 597, 677, 687, 789, 791]}, "(0, ζ, 0)": {"ζ = 0": [0, 0, 0, 53, 63, 66, 71, 79, 81, 82, 89, 93, 95, 99, 102, 104, 112, 113, 115, 120, 123, 125, 131, 137, 143, 149, 161, 171, 187, 189, 209, 210, 233, 238, 255, 263, 272, 295, 307, 329, 380, 386, 393, 403, 411, 413, 431, 440, 474, 492, 498, 520, 539, 574, 578, 603, 626, 681, 796, 797], "ζ = 1/4*": [15, 30, 47, 53, 59, 65, 69, 78, 82, 86, 89, 92, 94, 100, 105, 107, 109, 112, 117, 120, 125, 130, 131, 138, 144, 152, 156, 168, 184, 185, 208, 212, 236, 241, 259, 263, 274, 304, 306, 340, 368, 381, 394, 402, 411, 422, 433, 437, 476, 494, 503, 521, 538, 574, 583, 602, 629, 683, 795, 796], "ζ = 1/2": [18, 42, 52, 53, 59, 69, 70, 73, 82, 84, 86, 94, 96, 98, 106, 107, 114, 116, 123, 123, 128, 131, 132, 140, 143, 150, 156, 162, 172, 183, 210, 211, 239, 244, 264, 264, 277, 303, 319, 343, 365, 371, 395, 401, 412, 427, 433, 436, 479, 498, 505, 522, 539, 576, 586, 599, 636, 686, 793, 795]}, "(0, 0, ζ)": {"ζ = 0": [0, 0, 0, 53, 63, 66, 71, 79, 81, 82, 89, 93, 95, 99, 102, 106, 112, 113, 115, 118, 125, 127, 137, 138, 143, 149, 158, 169, 189, 192, 209, 210, 232, 238, 255, 263, 275, 307, 308, 329, 386, 387, 393, 403, 411, 412, 431, 440, 474, 484, 498, 516, 539, 574, 588, 603, 647, 672, 792, 796], "ζ = 1/4*": [14, 23, 43, 48, 57, 68, 73, 77, 81, 87, 92, 93, 97, 99, 104, 107, 109, 110, 113, 119, 125, 129, 136, 137, 147, 149, 157, 164, 184, 194, 206, 212, 232, 238, 255, 261, 280, 302, 308, 323, 384, 389, 395, 403, 409, 419, 428, 439, 473, 485, 500, 512, 546, 573, 589, 600, 650, 672, 792, 795], "ζ = 1/2": [27, 35, 41, 45, 67, 68, 78, 81, 81, 89, 90, 93, 97, 99, 100, 104, 109, 110, 114, 118, 130, 131, 134, 142, 143, 150, 157, 159, 177, 197, 204, 212, 232, 237, 254, 259, 290, 292, 310, 314, 384, 390, 398, 402, 414, 419, 426, 437, 473, 487, 505, 506, 553, 571, 591, 597, 655, 672, 793, 794]}}, "density_of_states": {"bin_width_cm-1": 40, "percent_of_modes": [2, 13, 15, 14, 5, 6, 5, 4, 3, 5, 7, 3, 4, 3, 3, 1, 2, 1, 0, 3]}, "mean_frequency_cm-1": 272, "mean_frequency_by_element_cm-1": {"Ba": 101, "W": 181, "O": 372}, "debye_temperature_of_the_mean_frequency_K": 521, "widest_gap_cm-1": 93, "branch_groups": [{"branches": 32, "range_cm-1": [0, 221], "kinetic_energy_percent": {"Ba": 55, "O": 31, "W": 14}}, {"branches": 4, "range_cm-1": [230, 264], "kinetic_energy_percent": {"O": 95}}, {"branches": 12, "range_cm-1": [272, 451], "kinetic_energy_percent": {"O": 88, "W": 11}}, {"branches": 8, "range_cm-1": [473, 613], "kinetic_energy_percent": {"O": 98}}, {"branches": 2, "range_cm-1": [622, 694], "kinetic_energy_percent": {"O": 94}}, {"branches": 2, "range_cm-1": [787, 797], "kinetic_energy_percent": {"O": 100}}], "zero_point_energy_meV_per_atom": 50.5, "vibrational_free_energy_meV_per_atom": {"50 K": 50, "100 K": 46, "200 K": 30, "298 K": 5, "600 K": -111, "1000 K": -321}, "vibrational_entropy_J_per_K_mol_atoms": {"50 K": 3.8, "100 K": 10.2, "200 K": 20.6, "298 K": 28.3, "600 K": 44.1, "1000 K": 56.4}, "isochoric_heat_capacity_J_per_K_mol_atoms": {"50 K": 6.5, "100 K": 12.0, "200 K": 18.0, "298 K": 20.8, "600 K": 23.7, "1000 K": 24.5}, "isochoric_specific_heat_at_298_K_J_per_g_K": 0.301, "mean_on_site_force_constant_N_per_m": {"Ba": 103, "W": 555, "O": 166}, "rms_displacement_along_one_axis_at_298_K_Å": null, "rms_displacement_along_one_axis_at_0_K_Å": null, "rms_displacement_by_axis_at_298_K_Å": null}, "ground_state": {"method": "r²SCAN", "program": "dft", "energy_above_hull_meV_per_atom": 37, "magnetic_order": "none"}, "notes_on_the_results": {"notes": ["No mode is imaginary at the wavevectors that were calculated. Between them the interpolation dips to 6i cm⁻¹ in a few modes, which is probably its own error. Calculated directly at q = (1/8, 1/8, −1/8), where it gave 4i, the lowest mode is 19 cm⁻¹.", "The zone's boundary is listed only where a wave doubles the cell. The softest mode there has 72% of its kinetic energy on Ba, 15% on W and 13% on O. Ba moves furthest.", "The displacements are unsettled and may be far off, and the sums at 50 to 200 K are less sure than the rest, since they rest on the longest waves, which the interpolation makes too soft.", "The dispersion's lines are in the reciprocal axes of the conventional cell, and run from Γ up to the wave that doubles the primitive cell. A point with * is interpolated, which is least sure for the lowest branches, and can make a real mode imaginary. At ζ = 0 the longitudinal modes have their shift for that direction. Here the interpolation may well make the lowest modes too soft.", "The remaining notes are on the crystal's structure and ground state.", "The crystal lies 37 meV per atom above another structure of this formula, one built by analogy with a form of Sr₃WO₆, in space group P1."]}, "run_times": {"this_property": ["r²SCAN single point, 302 runs: from 7 s (20 atoms, 64 k-points) to 2.4 min (160 atoms, 9 k-points) on 16 vCPUs (AMD EPYC), summing to 2.6 h.", "r²SCAN DFPT permittivity and Born charges with their ground state (20 atoms, 32 k-points, further k-points of its own for the field's response): 28 s on 16 vCPUs (AMD EPYC).", "phonopy, phonon spectrum and thermal properties from given force constants (20 atoms): 24 s on 4 vCPUs (Intel Xeon).", "phonopy, phonon density of states from given force constants (20 atoms): 7 s on 4 vCPUs (Intel Xeon).", "phonopy, phonon dispersion from given force constants (20 atoms): 2 s on 4 vCPUs (Intel Xeon).", "Together these used 41 vCPU-hours."]}}